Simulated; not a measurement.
{"title": "Cl• breaking the Ge–Si back bond of (*Ge)(*Si)GeCl₂, from the Ge side, on Si₀.₅Ge₀.₅(100)-(2×1), with one Cl on each dimer atom (after 1 Cl₂), at site 5", "sort": "a radical's attack on a back bond", "process": "chemical etching, by neutral molecules or atoms in a vacuum, with no ions, light or solvent", "equation": "(*Ge)(*Si)GeCl₂ + Cl(g) → (*Ge)GeCl₃ + *Si•", "notation": "A star marks an atom that is bound to the rest of the solid, a dot a dangling bond, and (g) one molecule or atom in the gas.", "surface": "Si₀.₅Ge₀.₅(100)-(2×1), with one Cl on each dimer atom. The surface had already been through (*Ge)(*Si)(*SiCl)GeCl + Cl₂(g) → (*Ge)(*Si)GeCl₂ + *SiCl₂. Each earlier step gave the lowest such product that a search found, whatever its barrier.", "molecules": ["Cl, chlorine atom"], "series": [{"series": "A radical breaks one of a surface atom's bonds (the surface: Si₀.₅Ge₀.₅(100)-(2×1), with one Cl on each dimer atom; the site: 5; the bond: to *Si (a back bond); the atom's end groups: Cl₂; the atom's bonds to the solid: 2; the atom that the radical attacks: the reacting one; the earlier steps: 1 × Cl₂)", "what_changes": "the etchant", "here": "Cl"}, {"series": "A radical breaks one of a surface atom's bonds (the etchant: Cl; the surface: Si₀.₅Ge₀.₅(100)-(2×1), with one Cl on each dimer atom; the site: 5; the atom's end groups: Cl₂; the atom's bonds to the solid: 2; the atom that the radical attacks: the reacting one; the earlier steps: 1 × Cl₂; the kind of bond: one to the solid)", "what_changes": "the bond", "here": "to *Si (a back bond)"}, {"series": "A radical breaks one of a surface atom's bonds (the etchant: Cl; the atom's end groups: Cl₂; the atom's bonds to the solid: 2; the atom that the radical attacks: the reacting one; the earlier steps: 1 × Cl₂; the kind of bond: one to the solid)", "what_changes": "the surface and its site, and where an atom has unlike bonds the one that breaks", "here": "Si₀.₅Ge₀.₅(100)-(2×1), with one Cl on each dimer atom; site 5; (*Ge)(*Si)GeCl₂; bond to *Si (a back bond)"}, {"series": "A radical breaks one of a surface atom's bonds (the etchant: Cl; the surface: Si₀.₅Ge₀.₅(100)-(2×1), with one Cl on each dimer atom; the site: 5; the atom's end groups at first: Cl; the atom that the radical attacks: the reacting one; the kind of bond: one to the solid; the earlier steps' gas: Cl₂)", "what_changes": "the number of earlier steps on that atom, and where an atom has unlike bonds the one that breaks", "here": "1, (*Ge)(*Si)GeCl₂, bond to *Si (a back bond)"}, {"series": "A radical breaks one of a surface atom's bonds (the etchant: X; the surface: Si₀.₅Ge₀.₅(100)-(2×1), with one X on each dimer atom; the site: atom 54, (*Ge)(*Si)GeX₂; the bond: to *Si (a back bond); the atom's end groups: X₂; the atom's bonds to the solid: 2; the atom that the radical attacks: the reacting one; the earlier steps: 1 × X₂)", "what_changes": "the halogen X", "here": "Cl"}], "method": {"slab": "The slab was cut from the bulk crystal, with 7 atomic layers and an H-capped back. The lowest 2 layers and their H are held. For this record DFT relaxed all but the 32 held atoms of the slab's 82 (Ge₂₈Si₂₈H₁₆Cl₁₀), in a periodic cell of 11.07 by 11.07 Å at 90° (1.22 nm²) that is 27.5 Å high.", "dft": "Plane-wave PAW DFT, with a cutoff of 510 eV (around which the plane waves fade out), a 2×2 mesh of k-points shifted from Γ by 0.5 and 0.5 of a step, Gaussian smearing of 0.01 eV and a dipole correction. Each gas is one molecule in a box, at the same cutoff. Structures were converged on r²SCAN+rVV10's own forces, to 0.03 eV/Å unless a doubt says otherwise, by our optimiser, in which a learned potential only chooses the next point. Each energy is then a single point with a search for lower electronic states, magnetic ones included. The values in HSE06-D3(BJ), rev-vdW-DF2 and RPBE are such single points on r²SCAN+rVV10's structures, and not those methods' own minima or saddles. RPBE has no dispersion term, so can put a state that dispersion binds, as it does a large adsorbed molecule, far too high. The values on a finer k-mesh are single points on the same structures.", "search": "Paths were searched with the potential PET-MAD (PET-MAD-S 1.6, learned from r²SCAN without spin), with D3(BJ) added. From 1 choice of reacting atoms it relaxed 96 poses with the bonds half made, tried to climb from 6 of them to saddles, and drove the bonds from 26 other starts, and found 3 paths, repeats included. The lowest paths, if any, were then tried in DFT. Each saddle has a negative curvature in DFT, and was followed down on both sides. A lower path, or another reaction altogether, may exist. Any barrier between the gas and the path's start wasn't searched for in DFT. Beside those counts, a second search from 22 new starts, with another learned potential, offered DFT two further paths. Paths that begin after some other reaction were refused. That was so for 19 of the first search's tries, so another reaction may come first. The lowest product was also sought by a second search, from new starts. Products with no other broken bond were also sought from every side of the bond. DFT's best path from those searches strayed from the named mechanism, with its top at -1.16 eV from the reactants apart in r²SCAN+rVV10. In a further try DFT led the etchant to the bond along 3 open lines, which PET-MAD had helped to choose. On a line, one of the etchant's atoms was held near points 0.2 Å apart while the rest relaxed roughly, and was then let go. Saddles were sought freely from the humps of any line that ended as asked. Of 3 starts, 2 gave the step's new bonds with no other change, and 1 took the etchant to another atom or bond. The path that is given came from that try.", "clusters": "A value “on a cluster” is the slab's in HSE06-D3(BJ), plus the named method's less HSE06-D3(BJ)'s on H12Cl3Ge2Si4, which is cut from each structure around the reacting atoms, with H on its 12 cut bonds. A gas is its own cluster. Those runs are the DFT code's, all-electron and scalar-relativistic, with the functionals in x2c-TZVPPall with added diffuse functions, and with no counterpoise correction. CCSD(T) is on restricted Hartree–Fock orbitals, with a frozen core and frozen natural orbitals, in x2c-TZVPPall, and MP2 adds the step to x2c-QZVPPall with diffuse functions, without extrapolating. Whatever the cluster leaves out, such as most of a molecule's binding by dispersion, stays the hybrid's. As a test of the cut, the change from r²SCAN+rVV10 to HSE06-D3(BJ) in the barrier differs by 0.01 eV between cluster and slab, or 3% of that value.", "zero_point_terms": "They are harmonic, from the vibrations of 9 atoms at and around the reacting bonds, with all the others held.", "warnings": "The optimiser's points go through the program's interface for dynamics, which can warn of a trajectory's energy whenever the search jumps to an unrelated structure. A real change of electronic state at a given structure shows against its single point, and is then listed as a doubt."}, "known_errors": ["For five abstractions of H from silanes and germane by H or Br atoms in the gas, whose measured activation energies are 0.03 to 0.22 eV, r²SCAN+rVV10 and HSE06-D3(BJ) gave no barrier, and CCSD(T) on r²SCAN+rVV10's paths was 67% too low, so all missed our mark. The highest step of one atom's removal didn't predict the measured activation energies of eight whole etches of Si and SiO₂, and missed our mark. Three of those, all by halogens or their atoms, had a stage for which no path to a stable product was found, and the other five were off by 0.8 eV on average (about 80%).", "In a random 44 steps with a whole barrier, a harder search from another seed moved that by a mean 0.04 eV (3%), and lowered no highest saddle by over 0.05 eV, but in two it found only a barrier 0.3 or 0.5 eV (5 or 48%) higher. Of eight with a partial or stray path, it lowered one by 1.05 eV (75% of those barriers' mean). Of 11 with no barrier, it gave a saddle in one. ", "Energies are electronic ones, extrapolated to no smearing, with no zero-point, thermal or entropy terms and no spin–orbit coupling. They hold for this slab and coverage, and the slab's size wasn't varied for this case.", "A surface that earlier steps prepared may not be in its lowest form. ", "A radical's barrier depends on the side from which it comes, and even a harder search can miss the best side. "], "doubts": ["Semilocal DFT spreads an unpaired electron too widely, which usually lowers a radical's barriers, and can remove them.", "Spin–orbit coupling is left out. It lowers a free halogen atom more than a bound one, so energies from the gas are too low, slightly for Cl and most for I.", "The alloy is one random arrangement, with each layer half Ge and every dimer Si–Ge, whereas Ge gathers at a real face.", "Some of these results are doubtful; see the notes after them."], "reacting_bonds": {"mechanism_searched": "The radical binds to the reacting Ge atom, and the bond parts. An attack on the bond's other atom is another step.", "site_and_mechanism": "directly", "bonds_to_form": ["Ge54–Cl83"], "bonds_to_break": ["Ge54–Si43"]}, "outcome": "One saddle was found on the path. A free etchant may well be drawn to another atom first.", "values": [{"quantity": "barrier", "definition": "The energy of the saddle less that of the adsorbed complex. The path itself starts 0.09 eV above the latter, and no barrier between those two was calculated.", "eV": {"r²SCAN+rVV10": 0.31, "CCSD(T) on a cluster": 0.12, "HSE06-D3(BJ)": 0.32, "rev-vdW-DF2": 0.35, "RPBE": 0.58, "ωB97M-V on a cluster": 0.23, "r²SCAN+rVV10 on a finer k-mesh": 0.32}, "agreement": "The slab's 3 methods with dispersion span 0.04 eV, or 13% of r²SCAN+rVV10's value.", "zero_point_term_to_add_eV": {"r²SCAN+rVV10": 0.0}}, {"quantity": "saddle's energy from the gas", "definition": "The energy of the saddle less that of the reactants apart. It's negative where the saddle lies below the gas's level.", "eV": {"r²SCAN+rVV10": -0.12, "CCSD(T) on a cluster": -0.01, "HSE06-D3(BJ)": -0.01, "rev-vdW-DF2": -0.19, "RPBE": 0.39, "ωB97M-V on a cluster": 0.01, "r²SCAN+rVV10 on a finer k-mesh": -0.11}, "agreement": "The slab's 3 methods with dispersion agree on the sign, and span 0.18 eV, or 150% of r²SCAN+rVV10's value. RPBE, without dispersion, has the opposite sign to r²SCAN+rVV10.", "zero_point_term_to_add_eV": {"r²SCAN+rVV10": 0.01}}, {"quantity": "reverse barrier", "definition": "The energy of the saddle less that of the path's end.", "eV": {"r²SCAN+rVV10": 2.12, "CCSD(T) on a cluster": 2.02, "HSE06-D3(BJ)": 2.16, "rev-vdW-DF2": 1.9, "RPBE": 1.9, "ωB97M-V on a cluster": 2.15, "r²SCAN+rVV10 on a finer k-mesh": 2.12}, "agreement": "The slab's 3 methods with dispersion span 0.26 eV, or 12% of r²SCAN+rVV10's value.", "zero_point_term_to_add_eV": {"r²SCAN+rVV10": -0.03}}, {"quantity": "adsorption energy", "definition": "The energy of the adsorbed complex less that of the reactants apart. It's negative where the gas binds, before it reacts. Only places near the reacting sites were searched.", "eV": {"r²SCAN+rVV10": -0.43, "CCSD(T) on a cluster": -0.12, "HSE06-D3(BJ)": -0.33, "rev-vdW-DF2": -0.54, "RPBE": -0.2, "ωB97M-V on a cluster": -0.22, "r²SCAN+rVV10 on a finer k-mesh": -0.43}, "agreement": "The slab's 3 methods with dispersion agree on the sign, and span 0.21 eV, or 49% of r²SCAN+rVV10's value. RPBE, without dispersion, has the same sign as r²SCAN+rVV10.", "zero_point_term_to_add_eV": {"r²SCAN+rVV10": 0.01}}, {"quantity": "reaction energy", "definition": "The energy of the path's end less that of the reactants apart. It's negative where the step releases energy. The product is the minimum in which this path ends, and may not be the lowest.", "eV": {"r²SCAN+rVV10": -2.24, "CCSD(T) on a cluster": -2.03, "HSE06-D3(BJ)": -2.17, "rev-vdW-DF2": -2.09, "RPBE": -1.52, "ωB97M-V on a cluster": -2.14, "r²SCAN+rVV10 on a finer k-mesh": -2.23}, "agreement": "The slab's 3 methods with dispersion agree on the sign, and span 0.15 eV, or 7% of r²SCAN+rVV10's value. RPBE, without dispersion, has the same sign as r²SCAN+rVV10.", "zero_point_term_to_add_eV": {"r²SCAN+rVV10": 0.04}}], "rate_constants": {"about": "log₁₀ of rates in s⁻¹ over one saddle at one site, by harmonic transition-state theory. Each takes its method's energies, and r²SCAN+rVV10's quantum vibrations of the atoms that the zero-point terms cover, with those under 50 cm⁻¹ raised to that. The spread is that of the methods with dispersion. It isn't the whole error, since tunnelling, other paths, anharmonic motion and the other atoms' entropy are left out. None is given where a barrier is too low for the theory, or from a molecule that the method binds by under 3kT. They haven't been checked against measurements, and aren't rates of growth or etching.", "tables": [{"of": "From the gas over the saddle. It's for a free site and an ideal gas at 1 Torr, and holds while adsorbed molecules mostly desorb again. None is given where they would mostly fill the site.", "rates": [{"celsius": 25, "log10_per_second": {"r²SCAN+rVV10": null, "CCSD(T) on a cluster": 4.1, "HSE06-D3(BJ)": 4.2, "rev-vdW-DF2": null, "RPBE": -2.6, "ωB97M-V on a cluster": 3.8}}, {"celsius": 250, "log10_per_second": {"r²SCAN+rVV10": null, "CCSD(T) on a cluster": 4.2, "HSE06-D3(BJ)": 4.2, "rev-vdW-DF2": null, "RPBE": 0.3, "ωB97M-V on a cluster": 4.0}}, {"celsius": 600, "log10_per_second": {"r²SCAN+rVV10": null, "CCSD(T) on a cluster": 4.2, "HSE06-D3(BJ)": 4.3, "rev-vdW-DF2": null, "RPBE": 2.0, "ωB97M-V on a cluster": 4.1}}]}, {"of": "From the adsorbed complex over the saddle. The molecule can desorb instead, so this doesn't rank gases by how readily they react.", "rates": [{"celsius": 25, "log10_per_second": {"r²SCAN+rVV10": 7.0, "CCSD(T) on a cluster": 10.3, "HSE06-D3(BJ)": 6.9, "rev-vdW-DF2": 6.4, "RPBE": 2.4, "ωB97M-V on a cluster": 8.4}, "spread_in_decades": 3.9}, {"celsius": 250, "log10_per_second": {"r²SCAN+rVV10": 9.3, "CCSD(T) on a cluster": null, "HSE06-D3(BJ)": 9.2, "rev-vdW-DF2": 8.9, "RPBE": 6.7, "ωB97M-V on a cluster": 10.1}}, {"celsius": 600, "log10_per_second": {"r²SCAN+rVV10": 10.5, "CCSD(T) on a cluster": null, "HSE06-D3(BJ)": 10.4, "rev-vdW-DF2": 10.3, "RPBE": null, "ωB97M-V on a cluster": null}}]}, {"of": "Backwards from the path's end over the saddle.", "rates": [{"celsius": 25, "log10_per_second": {"r²SCAN+rVV10": -22.7, "CCSD(T) on a cluster": -21.0, "HSE06-D3(BJ)": -23.3, "rev-vdW-DF2": -18.9, "RPBE": -19.0, "ωB97M-V on a cluster": -23.2}, "spread_in_decades": 4.4}, {"celsius": 250, "log10_per_second": {"r²SCAN+rVV10": -7.3, "CCSD(T) on a cluster": -6.3, "HSE06-D3(BJ)": -7.6, "rev-vdW-DF2": -5.1, "RPBE": -5.2, "ωB97M-V on a cluster": -7.6}, "spread_in_decades": 2.5}, {"celsius": 600, "log10_per_second": {"r²SCAN+rVV10": 0.9, "CCSD(T) on a cluster": 1.5, "HSE06-D3(BJ)": 0.7, "rev-vdW-DF2": 2.2, "RPBE": 2.2, "ωB97M-V on a cluster": 0.7}, "spread_in_decades": 1.5}]}]}, "notes": ["A separate search over sites and conformers found no product of this equation alone that lies more than 0.05 eV below this path's."], "states": {"about": "All of these are r²SCAN+rVV10's, unless a key names another method. An atom's number is its place in the cell, and a bonded neighbour is any atom within about 1.3 times the sum of the covalent radii, which at a saddle can be a mere contact. Energies count from the surface before the step, with any arriving gas far away. An imaginary wavenumber is from DFT's curvature along a direction that the optimiser's model gave, so its size is a lower limit. Bader's charges are left out where their basins were doubtful, and on a slab with covalent bonds between like atoms, where their signs can mislead. Löwdin's are on another scale, and are too positive by the electrons that their orbitals miss, as their mean shows. Atoms' moments are Hirshfeld's. A slab's gap and edges are those of the whole thin slab at its k-points, surface states and underside included, so they aren't the material's own. Those points omit Γ, so they can overstate even the slab's gap, and serve only to compare states. The dipole is the whole cell's, and is positive where its positive end is on top.", "in_order": [{"state": "the surface before the step", "is": "a minimum", "lengths_Å": {"Ge54–Si43": 2.44}, "bonded_neighbours_Å": {"Si43": "Si51 2.35, Si35 2.36, Si34 2.42, Ge54 2.44", "Ge54": "Cl81 2.18, Cl78 2.27, Si43 2.44, Ge46 2.53"}, "loewdin_charges_e": {"Si43": 0.04, "Ge54": 0.54, "mean of all atoms": 0.04}, "gap_eV": {"r²SCAN+rVV10": 1.43, "HSE06-D3(BJ)": 1.85}, "band_edges_from_the_vacuum_eV": {"r²SCAN+rVV10": {"highest_filled": -6.29, "lowest_empty": -4.86}, "HSE06-D3(BJ)": {"highest_filled": -6.57, "lowest_empty": -4.72}}, "dipole_e_Å": -0.9}, {"state": "the arriving gas", "is": "an atom of Cl", "bonded_neighbours_Å": {"Cl83": "none"}, "loewdin_charges_e": {"Cl83": 0.01, "mean of all atoms": 0.01}, "moments_muB": {"molecule": 1.0, "Cl83": 1.0}}, {"state": "the adsorbed complex", "is": "a minimum off the path, the lowest that was found with the gas whole, which may lie at another site", "energy_eV": -0.43, "lengths_Å": {"Cl83–Cl81": 2.68, "Cl83–Cl82": 3.47}, "bonded_neighbours_Å": {"Cl81": "Ge54 2.22", "Cl82": "Si55 2.07", "Cl83": "none"}, "loewdin_charges_e": {"Cl81": -0.08, "Cl82": -0.13, "Cl83": -0.22, "mean of all atoms": 0.04}, "moments_muB": {"cell": 1.0, "Cl83": 0.72, "Cl81": 0.21}, "gap_eV": {"r²SCAN+rVV10": 0.69, "HSE06-D3(BJ)": 1.28}, "dipole_e_Å": -1.23}, {"state": "the path's start", "is": "a minimum", "energy_eV": -0.34, "lengths_Å": {"Ge54–Cl83": 4.08, "Ge54–Si43": 2.45}}, {"state": "the saddle", "is": "a saddle", "energy_eV": -0.12, "lengths_Å": {"Ge54–Cl83": 3.79, "Ge54–Si43": 2.49}, "angles_deg": {"Si43–Ge54–Cl83": 88}, "imaginary_wavenumber_per_cm": 30, "bonded_neighbours_Å": {"Si43": "Si51 2.36, Si35 2.38, Si34 2.44, Ge54 2.49", "Ge54": "Cl78 2.14, Cl81 2.21, Ge46 2.39, Si43 2.49", "Cl83": "none"}, "loewdin_charges_e": {"Si43": 0.04, "Ge54": 0.51, "Cl83": -0.23, "mean of all atoms": 0.04}, "moments_muB": {"cell": 1.0, "Cl83": 0.7, "Cl75": 0.15}, "gap_eV": {"r²SCAN+rVV10": 0.22, "HSE06-D3(BJ)": 0.67}, "dipole_e_Å": -1.15}, {"state": "the path's end", "is": "a minimum", "energy_eV": -2.24, "lengths_Å": {"Ge54–Cl83": 2.17, "Ge54–Si43": 3.99}, "bonded_neighbours_Å": {"Si43": "Si51 2.32, Si34 2.34, Si35 2.34", "Ge54": "Cl81 2.15, Cl78 2.16, Cl83 2.17, Ge46 2.49", "Cl83": "Ge54 2.17"}, "loewdin_charges_e": {"Si43": 0.02, "Ge54": 0.72, "Cl83": -0.18, "mean of all atoms": 0.04}, "moments_muB": {"cell": 1.0, "Si43": 0.5}, "gap_eV": {"r²SCAN+rVV10": 0.93, "HSE06-D3(BJ)": 1.26}, "dipole_e_Å": -0.91}]}, "structures": {"about": "Positions in Å of the reacting groups and the atoms that hold them, with the vacuum along +z. The minima and saddles are r²SCAN+rVV10's. The slab is periodic in its plane, so two bonded atoms may be printed a cell apart.", "the path's start": "Si34 5.53 8.33 12.66; Si35 2.74 11.04 12.41; Si43 4.10 9.83 13.92; Ge46 1.42 6.87 14.01; Si51 5.00 11.63 15.13; Ge54 3.07 8.18 15.41; Cl78 5.24 8.09 16.10; Cl81 2.40 7.46 17.35; Cl83 3.76 10.39 18.78", "the saddle": "Si34 5.50 8.33 12.71; Si35 2.71 11.05 12.47; Si43 4.00 9.75 14.00; Ge46 1.21 6.76 13.74; Si51 4.95 11.58 15.16; Ge54 2.48 8.18 15.19; Cl78 3.80 6.82 16.16; Cl81 0.94 8.22 16.78; Cl83 4.02 9.38 18.43", "the path's end": "Si34 5.54 8.30 12.58; Si35 2.76 11.04 12.36; Si43 4.12 9.74 13.76; Ge46 1.23 6.84 14.09; Si51 5.01 11.44 15.06; Ge54 2.36 7.20 16.28; Cl78 2.72 5.12 16.70; Cl81 1.46 7.78 18.15; Cl83 4.33 8.12 16.32"}, "notes_on_the_results": {"doubts": ["The layer is crowded, with a Cl of the reacting atom 3.05 Å from another atom's, and the energies include that strain or its relief.", "A lower electronic state turned up at the path's end, and was relaxed there. The path itself was followed in a higher one.", "At the saddle none of the step's own bonds is clearly forming or breaking: each is either well beyond a bond's length or little changed by the unstable mode, in which Cl78 moves most. So it's either a very loose saddle or that of another motion on the way, such as a group's turning. Values that rest on it are this path's, and a better path may lie lower."]}, "run_times": ["search for the lowest product with the learned potential PET-MAD and D3(BJ), 2 runs (82 to 83 atoms): 147 to 159 s each on 16 vCPUs (Intel Xeon).", "r²SCAN+rVV10 relaxation, with the learned potential PET-MAD choosing the steps, 13 runs (80 to 83 atoms): 36 to 5,585 s each on 16 vCPUs (AMD EPYC, Intel Xeon).", "r²SCAN+rVV10 single point, with a search for lower electronic states, 21 runs (80 to 83 atoms): 76 to 622 s each on 16 vCPUs (AMD EPYC, Intel Xeon, Intel Xeon 6975P-C).", "r²SCAN+rVV10 relaxation of a molecule in the DFT code, with the learned potential PET-MAD choosing the steps, 2 runs (1 to 2 atoms): 10 to 75 s each on 8 vCPUs (AMD EPYC).", "r²SCAN+rVV10 single point of a molecule in the DFT code, with a search for lower electronic states, 3 runs (1 to 2 atoms): 13 to 216 s each on 8 vCPUs (AMD EPYC, Intel Xeon).", "relaxations with the learned potential PET-MAD and D3(BJ) (82 atoms): 263 s on 8 vCPUs (AMD EPYC).", "search for the step's paths with the learned potential PET-MAD and D3(BJ) (83 atoms): 2,895 s on 16 vCPUs (Intel Xeon).", "starts for a second search with the learned potential PET-MAD and D3(BJ) (83 atoms): 251 s on 8 vCPUs (AMD EPYC).", "searches for saddles and their ends with a learned potential, and not DFT (83 atoms): 114 s on one shared H100.", "single points on a second search's paths with the learned potential PET-MAD and D3(BJ) (83 atoms): 56 s on 4 vCPUs (AMD EPYC).", "r²SCAN+rVV10 search for saddles and their ends in the DFT code, with the learned potential PET-MAD choosing the steps (83 atoms): 3,088 s on 16 vCPUs (AMD EPYC).", "first guesses at the step's saddles with the learned potential PET-MAD and D3(BJ) (83 atoms): 117 s on 16 vCPUs (Intel Xeon).", "relaxations with a learned potential, and not DFT (83 atoms): 22 s on one shared H100.", "checks of the proposed structures with the learned potential PET-MAD and D3(BJ) (83 atoms): 35 s on 8 vCPUs (AMD EPYC).", "rev-vdW-DF2 single point of a molecule in the DFT code, with a search for lower electronic states (1 atoms): 102 s on 8 vCPUs (AMD EPYC).", "RPBE single point of a molecule in the DFT code, with a search for lower electronic states (1 atoms): 35 s on 8 vCPUs (AMD EPYC).", "HSE06-D3(BJ) single point of a molecule in the DFT code, with a search for lower electronic states (1 atoms): 33 s on 8 vCPUs (AMD EPYC).", "rev-vdW-DF2 single point, with a search for lower electronic states, 2 runs (82 to 83 atoms): 75 to 251 s each on 16 vCPUs (AMD EPYC, Intel Xeon).", "RPBE single point, with a search for lower electronic states, 2 runs (82 to 83 atoms): 69 to 143 s each on 16 vCPUs (Intel Xeon).", "HSE06-D3(BJ) single point, with a search for lower electronic states, 2 runs (82 to 83 atoms): 20 to 27 s each on one H100.", "rev-vdW-DF2 single points on 4 structures in the DFT code, with a search for lower electronic states (83 atoms): 1,808 s on 16 vCPUs (Intel Xeon).", "RPBE single points on 4 structures in the DFT code, with a search for lower electronic states (83 atoms): 1,393 s on 16 vCPUs (Intel Xeon).", "HSE06-D3(BJ) single points on 4 structures in the DFT code, with a search for lower electronic states (83 atoms): 97 s on one H100.", "r²SCAN+rVV10 single points on 4 structures in the DFT code, with a search for lower electronic states (83 atoms): 1,439 s on 32 vCPUs (AMD EPYC).", "r²SCAN+rVV10 force constants by finite differences in the DFT code, 8 runs (82 to 83 atoms): 968 to 3,239 s each on 16 vCPUs (AMD EPYC, Intel Xeon).", "r²SCAN+rVV10 force constants by finite differences in the DFT code (1 atoms): 80 s on 8 vCPUs (AMD EPYC).", "r²SCAN+rVV10 single point, with a search for lower electronic states (83 atoms): 240 s on 32 vCPUs (Intel Xeon).", "search for open lines to the bond with the learned potential PET-MAD and D3(BJ) (83 atoms): 342 s on 16 vCPUs (Intel Xeon).", "r²SCAN+rVV10 search for a direct attack in the DFT code, with the learned potential PET-MAD choosing the steps, 3 runs (83 atoms): 2,966 to 7,356 s each on 16 vCPUs (AMD EPYC, Intel Xeon).", "search for an intact product with the learned potential PET-MAD and D3(BJ) (83 atoms): 346 s on 16 vCPUs (Intel Xeon).", "rev-vdW-DF2 single points on 3 structures in the DFT code, with a search for lower electronic states (83 atoms): 355 s on 16 vCPUs (AMD EPYC).", "RPBE single points on 3 structures in the DFT code, with a search for lower electronic states (83 atoms): 440 s on 16 vCPUs (Intel Xeon).", "HSE06-D3(BJ) single points on 3 structures in the DFT code, with a search for lower electronic states (83 atoms): 61 s on one H100.", "r²SCAN+rVV10 single points on 3 structures in the DFT code, with a search for lower electronic states (83 atoms): 578 s on 32 vCPUs (AMD EPYC).", "single points of a molecule or a capped cluster in HSE06-D3(BJ), ωB97M-V, r²SCAN+rVV10, in a triple-zeta basis, in the DFT code, 5 runs (1 to 21 atoms): 4 to 235 s each on 8 vCPUs (AMD EPYC, Intel Xeon).", "CCSD(T) of a molecule or a capped cluster in a triple-zeta basis, with MP2 in a quadruple-zeta one, in the DFT code, 4 runs (20 to 21 atoms): 195 to 1,221 s each on 32 vCPUs (AMD EPYC, Intel Xeon).", "CCSD(T) of a molecule or a capped cluster in a triple-zeta basis, with MP2 in a quadruple-zeta one, in the DFT code (1 atoms): 3 s on 8 vCPUs (AMD EPYC)."]}